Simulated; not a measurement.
{"formula": "MgMnInS4", "space_group": "Imma", "property": "Bader charges", "method": {"name": "r²SCAN, with Bader's analysis of the density", "program": "our DFT code", "known_error": "In our tests on over 100 crystals, our DFT code's and VASP's mean charges of an element differed by 0.01 e in the median, and by about 0.3 e at most, in perchlorates, where our DFT code's match a calculation with all the electrons."}, "notes": ["A Bader charge is not an oxidation state: in a salt it's usually smaller, and in an alloy it also counts how the atoms share the space.", "Our own script averages the atoms' charges, and gives any maximum of the density on a bond between two like atoms of a non-metal or metalloid to those atoms.", "Electrons between the atoms, as in an electride, count as an atom's unless the density has a maximum there.", "The remaining notes are on the crystal's structure and ground state.", "Without a U, r²SCAN can turn an insulating sulfide or selenide with moments into a metal, as r²SCAN did GaV₄S₈ in our tests, though most such metals had no gap in HSE06 either.", "r²SCAN can give a metal moments that are too large, or that the real one lacks, and can choose the wrong order."], "structure": {"cell": {"a": 7.479, "b": 7.602, "c": 10.345}, "sites": [["Mg", "4e", 0, 0.25, 0.626], ["Mn", "4c", 0.25, 0.25, 0.25], ["In", "4a", 0, 0, 0], ["S", "8h", 0, 0.026, 0.2502], ["S", "8i", 0.2386, 0.25, 0.0163]], "relaxed_in": "r²SCAN", "starting_structure": "a calculated one from the Materials Project"}, "values": {"mean_charges_e": {"Mg": 1.68, "Mn": 1.38, "In": 1.47, "S": -1.13}, "mean_basin_volumes_Å3": {"Mg": 6.6, "Mn": 10.4, "In": 14.7, "S": 28.8}}, "ground_state": {"method": "r²SCAN", "program": "our DFT code", "energy_above_hull_meV_per_atom": 52, "magnetic_order": "ferromagnetic"}, "run_times": {"this_property": ["Our DFT code, r²SCAN single point with Bader charges (14 atoms, 384 k-points, spin-polarised): 48 s on 16 vCPUs (AMD EPYC)."]}}